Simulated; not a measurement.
{"formula": "Ca2NiPoO6", "space_group": "P2_1/c", "property": "electric field gradients and quadrupole couplings", "method": {"name": "r²SCAN+U (U = 2.4 eV on Ni)", "program": "our DFT code", "known_error": "In our tests on 74 crystals, none a known magnet or with a U, 83 quadrupole couplings lay typically 10% from the measured ones, but small ones can be far off, and in four salts with nearly degenerate d orbitals Fe's Mössbauer splittings were mostly 1.6 to 3 times too large."}, "notes": ["The gradients are for atoms at rest. Vzz is the tensor's principal value of largest size. A coupling is the size of eQVzz/h, for the isotope's tabulated quadrupole moment Q (Stone, IAEA, INDC(NDS)-0833, 2021). A site's number counts its element's sites in the structure's order.", "Spin–orbit coupling is left out, which can move the gradients at and beside Po. In our tests it moved some heavy elements' by next to nothing, and Bi's in Bi₂Se₃ by over half.", "The gradient at Ni is less sure than the known error says. In our repeats of gradients over 0.3 × 10²¹ V/m² that passed our other checks, our DFT code's and VASP's sizes differed by over a quarter at 17 of 48 sites of Ni and 12 of 44 of Ir, against 4% of all others.", "We haven't compared a gradient at Po with measurement, so the known error doesn't cover it.", "The remaining notes are on the crystal's structure and ground state.", "Nearly all the compounds of Po from which the hull is built are copies of like elements' compounds, so a missing competing phase is likelier than usual.", "In our tests on oxides of divalent Mn or Ni, the gap in r²SCAN with a U was mostly too narrow, by up to 1.8 eV.", "r²SCAN+U can choose the wrong magnetic order, or give one to a crystal that really has none."], "structure": {"cell": {"a": 5.505, "b": 5.694, "c": 9.528, "beta": 124.44}, "sites": [["Ca", "4e", 0.2301, 0.0583, 0.7471], ["Ni", "2a", 0, 0, 0], ["Po", "2d", 0.5, 0, 0.5], ["O", "4e", 0.1472, 0.1987, 0.4482], ["O", "4e", 0.2472, 0.7046, 0.4426], ["O", "4e", 0.3571, 0.04, 0.2507]], "relaxed_in": "r²SCAN+U (U = 2.4 eV on Ni)", "starting_structure": "a guess, made by putting other elements into another crystal's structure, with its cell estimated from like compounds, by learned potentials and a fit to DFT's volumes"}, "values": {"sites": {"Ca": {"Vzz_1e21_V_per_m2": -2.65, "asymmetry": 0.41, "isotope": "43Ca", "quadrupole_coupling_size_MHz": 2.62, "highest_NQR_line_MHz": 0.551}, "Ni": {"Vzz_1e21_V_per_m2": -0.5, "asymmetry": 0.23, "isotope": "61Ni", "quadrupole_coupling_size_MHz": 1.94, "highest_NQR_line_MHz": 0.98}, "Po": {"Vzz_1e21_V_per_m2": -4.23, "asymmetry": 0.49}, "O1": {"Vzz_1e21_V_per_m2": 12.4, "asymmetry": 0.03, "Vzz_axis": "towards a neighbouring Po", "isotope": "17O", "quadrupole_coupling_size_MHz": 7.67, "highest_NQR_line_MHz": 2.3}, "O2": {"Vzz_1e21_V_per_m2": 12.7, "asymmetry": 0.02, "Vzz_axis": "towards a neighbouring Po", "isotope": "17O", "quadrupole_coupling_size_MHz": 7.84, "highest_NQR_line_MHz": 2.35}, "O3": {"Vzz_1e21_V_per_m2": 12.4, "asymmetry": 0.18, "Vzz_axis": "towards a neighbouring Po", "isotope": "17O", "quadrupole_coupling_size_MHz": 7.67, "highest_NQR_line_MHz": 2.29}}}, "ground_state": {"method": "r²SCAN+U", "program": "our DFT code", "energy_above_hull_meV_per_atom": 17, "magnetic_order": "antiferromagnetic"}, "notes_on_the_results": {"notes": ["By Löwdin's projections, O1's p orbital along the axis of Vzz holds 1.48 electrons, and the two across it 1.80 each on average; O2's p orbital along the axis of Vzz holds 1.48 electrons, and the two across it 1.80 each on average; O3's p orbital along the axis of Vzz holds 1.48 electrons, and the two across it 1.80 each on average. These counts move charge from anions to cations, so they compare only between sites with like neighbours, and to about 0.03 electron. In our tests such counts followed large changes of a gradient, but not always those of about 10%.", "The gradients are those of the magnetic state, whose order, uneven filling of the orbitals or slight distortion can give a site a gradient or an asymmetry that the structure's symmetry forbids. Where it makes a site's atoms differ, the largest is given. Vzz runs from −0.50 to −0.42 at Ni and from −4.23 to −4.08 at Po. An NQR line leaves out the hyperfine field of that order, which would split it."]}, "run_times": {"this_property": ["Our DFT code, r²SCAN+U single point with electric field gradients (40 atoms, 96 k-points, spin-polarised): 74 s on 16 vCPUs (AMD EPYC).", "Our DFT code, r²SCAN+U single point (40 atoms, 96 k-points, spin-polarised): 87 s on 16 vCPUs (AMD EPYC).", "Together these used 43 vCPU-minutes."]}}